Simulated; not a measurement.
{"formula": "Ag5Zn4In", "space_group": "P4/mmm", "property": "electric field gradients and quadrupole couplings", "method": {"name": "r²SCAN", "program": "dft", "known_error": "In our tests on 74 crystals, 83 quadrupole couplings of various elements lay typically 10% from the measured ones, and within 25% four times in five, though small ones can be far off."}, "notes": ["The gradients are for atoms at rest. Vzz is the tensor's principal value of largest size. A coupling is the size of eQVzz/h, for the isotope's tabulated quadrupole moment Q (Stone, IAEA, INDC(NDS)-0833, 2021). A site's number counts its element's sites in the structure's order.", "Spin–orbit coupling is left out, which can move the gradients at and beside In. In our tests it moved some heavy elements' by next to nothing, and Bi's in Bi₂Se₃ by over half."], "caution": "Some of these results are doubtful; see the notes after them.", "structure": {"cell": {"a": 3.194, "c": 16.088}, "sites": [["Ag", "1a", 0, 0, 0], ["Ag", "2g", 0, 0, 0.1898], ["Ag", "2g", 0, 0, 0.378], ["Zn", "2h", 0.5, 0.5, 0.0942], ["Zn", "2h", 0.5, 0.5, 0.2824], ["In", "1d", 0.5, 0.5, 0.5]], "relaxed_in": "r²SCAN", "starting_structure": "a calculated one, made by putting other elements into a structure from the Materials Project or the Crystallography Open Database and relaxing it with the learned potential PET-OMat"}, "values": {"sites": {"Ag1": {"Vzz_1e21_V_per_m2": null}, "Ag2": {"Vzz_1e21_V_per_m2": -1.02, "asymmetry": 0.0}, "Ag3": {"Vzz_1e21_V_per_m2": null}, "Zn1": {"Vzz_1e21_V_per_m2": -0.38, "asymmetry": 0.0, "isotope": "67Zn", "quadrupole_coupling_size_MHz": 1.11, "highest_NQR_line_MHz": 0.334}, "Zn2": {"Vzz_1e21_V_per_m2": 1.2, "asymmetry": 0.0, "isotope": "67Zn", "quadrupole_coupling_size_MHz": 3.54, "highest_NQR_line_MHz": 1.06}, "In": {"Vzz_1e21_V_per_m2": -1.74, "asymmetry": 0.0, "Vzz_axis": "along c", "isotope": "115In", "quadrupole_coupling_size_MHz": 32.5, "highest_NQR_line_MHz": 5.41}}}, "ground_state": {"method": "r²SCAN", "program": "dft", "energy_above_hull_meV_per_atom": 31, "magnetic_order": "none"}, "notes_on_the_results": {"notes": ["In 10²¹ V/m², Vzz comes out as −0.5 (asymmetry 0.00) at Ag1 and −0.1 (asymmetry 0.00) at Ag3. That isn't given as a value, since it changes much with the k-points.", "At In, a coarser mesh of k-points changes the gradient by 18%.", "By Löwdin's projections, In's p orbital along the axis of Vzz holds 1.01 electrons, and the two across it 0.79 each on average. These counts move charge from anions to cations, so they compare only between sites with like neighbours, and to about 0.03 electron. In our tests such counts followed large changes of a gradient, but not always those of about 10%.", "At Ag2, Zn1 and Zn2, a coarser mesh of k-points may change the gradient by up to a quarter, or by 0.04 × 10²¹ V/m² where it is small."]}, "run_times": {"this_property": ["r²SCAN single point with electric field gradients (10 atoms, 2,400 k-points): 18 s on 16 vCPUs (AMD EPYC).", "r²SCAN single point with electric field gradients (10 atoms, 1,176 k-points): 36 s on 4 vCPUs (AMD EPYC).", "r²SCAN single point (10 atoms, 512 k-points): 25 s on 4 vCPUs (AMD EPYC).", "Together these used 8.9 vCPU-minutes."]}}